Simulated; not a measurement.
{"series": "Loss of CO from MCp(CO)(N2) as a neutral molecule, in the gas", "what_changes": "the central atom, M", "about": "These values are gathered from the members' own records, and the series may have further members that aren't given here. A pair of members is compared in the methods that have both. The methods disagree on it if two put it in opposite orders, each by more than any stated margin, and it's otherwise too close to tell if one is within that margin. Signs are counted likewise. A percentage is null where the mean size is within the margin. Agreement between methods doesn't show that they're right.", "quantities": [{"quantity": "the reaction's enthalpy at 298 K, in kJ/mol", "methods_and_checks": ["Single points, in Gaussian bases, on PBE0-D3(BJ) structures, with shared vibrational and spin–orbit terms. CCSD(T) is in a triple-zeta basis, with MP2's correction to quadruple zeta. A member may never have been made. The check that follows covers only the members that are marked as within it. On 25 measured binding enthalpies of neutral ligands (mostly CO on transition metals, and amines and ethers on group 13), ωB97M-V is off by a mean of 13 kJ/mol (12%), and misses the marks that were set beforehand."], "members": [{"member": "CoCp(CO)(N2)", "note": "It's within the check. ωB97M-V's reaction energy is 66 kJ/mol below CCSD(T)'s 171 (both electronic), so the main value is unsure. In ωB97M-V the triplet of CoCp(CO)(N2) is only 13 kJ/mol higher, which is too little to be sure of its spin. CCSD(T) is unsure for CoCp(CO)(N2), whose T1 diagnostic is 0.044. Its own record has more doubts.", "ωB97M-V": 95.3, "PBE0-D3(BJ)": 117.0, "r²SCAN-D4": 173.4, "ωB97M(2)": 268.6, "CCSD(T)": 161.3}, {"member": "RhCp(CO)(N2)", "ωB97M-V": 198.2, "PBE0-D3(BJ)": 222.5, "r²SCAN-D4": 237.6, "ωB97M(2)": 232.5, "CCSD(T)": 222.0}, {"member": "IrCp(CO)(N2)", "ωB97M-V": 255.5, "PBE0-D3(BJ)": 281.0, "r²SCAN-D4": 284.2, "ωB97M(2)": 280.8, "CCSD(T)": 267.9}], "agreement": {"margin": 4.0, "all methods": {"on_each_member's_sign": {"agree": 3, "disagree": 0}, "on_each_pair's_order": {"agree": 2, "disagree": 1}}, "PBE0-D3(BJ) against ωB97M-V": {"on_each_member's_sign": {"agree": 3, "disagree": 0}, "on_each_pair's_order": {"agree": 3, "disagree": 0}, "mean_difference": 23.8, "mean_absolute_difference_as_percent_of_the_mean_size": 13.0, "mean_absolute_difference_in_changes_between_members_as_percent_of_their_mean_size": 2.4}, "r²SCAN-D4 against ωB97M-V": {"on_each_member's_sign": {"agree": 3, "disagree": 0}, "on_each_pair's_order": {"agree": 3, "disagree": 0}, "mean_difference": 48.7, "mean_absolute_difference_as_percent_of_the_mean_size": 26.6, "mean_absolute_difference_in_changes_between_members_as_percent_of_their_mean_size": 30.8}, "ωB97M(2) against ωB97M-V": {"on_each_member's_sign": {"agree": 3, "disagree": 0}, "on_each_pair's_order": {"agree": 2, "disagree": 1}, "mean_difference": 77.6, "mean_absolute_difference_as_percent_of_the_mean_size": 42.4, "mean_absolute_difference_in_changes_between_members_as_percent_of_their_mean_size": 92.4}, "CCSD(T) against ωB97M-V": {"on_each_member's_sign": {"agree": 3, "disagree": 0}, "on_each_pair's_order": {"agree": 3, "disagree": 0}, "mean_difference": 34.1, "mean_absolute_difference_as_percent_of_the_mean_size": 18.6, "mean_absolute_difference_in_changes_between_members_as_percent_of_their_mean_size": 33.5}}}, {"quantity": "the length of the bond that breaks, in Å", "methods_and_checks": ["Relaxed in PBE0-D3(BJ), in the DFT code. On 33 measured gas-phase bond lengths, PBE0-D3(BJ) is off by a mean of 0.009 Å (0.5%), and passes the marks that were set beforehand."], "members": [{"member": "CoCp(CO)(N2)", "PBE0-D3(BJ)": 1.73}, {"member": "RhCp(CO)(N2)", "PBE0-D3(BJ)": 1.838}, {"member": "IrCp(CO)(N2)", "PBE0-D3(BJ)": 1.835}]}]}